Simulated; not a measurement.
{"formula": "Bi2FeSbO8", "space_group": "Cmmm", "property": "magnetic ordering temperature, exchange couplings and magnons", "method": {"name": "r²SCAN linear response, with a classical Monte Carlo", "program": "The DFT code and UppASD 6.0.2", "known_error": "For each of ten metals of 3d elements in our tests, it gave too high an ordering temperature, by a factor of up to two, and for SrFeO₃ by four."}, "notes": ["These values belong to the calculated collinear order, which may well not be the real one, and another order would have others.", "The spins are turned slightly, with all the electrons free to relax, and the energy is mapped on E = −Σ J e·e over pairs of unit vectors, so a positive J favours parallel spins.", "The response is on a k-mesh of 576 points, with 132 empty bands and a smearing of 0.1 eV.", "The response leaves out the U with which the crystal was relaxed.", "The model leaves out anisotropy, which can hold a collinear order against a small gain.", "The Curie–Weiss temperature is much rougher than an ordering temperature, and can have the wrong sign where couplings compete.", "A coupling's neighbours are the number of such pairs that an atom of its first site has, on average.", "The values leave out spin–orbit coupling.", "The remaining notes are on the crystal's structure and ground state.", "r²SCAN+U can choose the wrong magnetic order, or give one to a crystal that really has none."], "caution": "Some of these results are doubtful; see the notes after them.", "structure": {"cell": {"a": 6.853, "b": 6.957, "c": 6.632}, "sites": [["Bi", "4k", 0, 0, 0.2449], ["Fe", "2b", 0.5, 0, 0], ["Sb", "2c", 0.5, 0, 0.5], ["O", "4g", 0.2152, 0, 0], ["O", "4h", 0.21, 0, 0.5], ["O", "8n", 0, 0.32, 0.261]], "relaxed_in": "r²SCAN+U (U = 2.5 eV on Fe)", "starting_structure": "a calculated one from the Alexandria database"}, "values": {"curie_temperature_K": null, "mean_field_temperature_K": null, "curie_weiss_temperature_K": 222, "model_keeps_the_order": false, "magnon_bandwidth_meV": null, "mean_spins_with_what_they_induce_μB": {"Fe": 4.07}, "chief_couplings": [{"pair": "Fe–Fe", "distance_Å": 4.88, "neighbours": 4, "J_meV": 13.9}, {"pair": "Fe–Fe", "distance_Å": 6.63, "neighbours": 2, "J_meV": -1.6}, {"pair": "Fe–Fe", "distance_Å": 6.85, "neighbours": 2, "J_meV": 2.3}]}, "ground_state": {"method": "r²SCAN+U", "program": "dft", "energy_above_hull_meV_per_atom": 124, "magnetic_order": "ferromagnetic", "kind_of_order_is_decided_in_this_method": false}, "notes_on_the_results": {"notes": ["An oxide or a halide without a gap is often a false metal, whose couplings can be far from the real crystal's.", "In this calculation it is a metal.", "All of one atom's couplings add up to: Fe +57.3 meV. The model fades them out between 7 and 14 Å, and each sum is of the faded ones, though the chief couplings are given whole.", "Cooled in UppASD, the model ends in another collinear order, 4.3 meV per spin below this order. That gain is 13.1% of the cooled state's energy. In that state the Fe–Fe pairs at 6.63 Å that are parallel in this order have a mean cosine of −1.00, and the Fe–Fe pairs at 9.54 Å that are parallel in this order have a mean cosine of −1.00.", "In a classical Monte Carlo (UppASD) the cooled state orders at 168 K, against 255 K in mean field. Since that state isn't the collinear order that was calculated, neither of its temperatures is given as a value.", "The remaining notes are on the crystal's structure and ground state.", "The magnetic order is undecided, since the lowest states are too close to rank with confidence.", "The crystal comes out as a metal with its U, which suits insulators: a U favours moments, and an order of charges or orbitals that would open a gap can be missed."]}, "run_times": {"this_property": ["r²SCAN single point (12 atoms, 96 k-points, spin-polarised, light settings): 28 s on 4 vCPUs (AMD EPYC).", "r²SCAN single point with exchange couplings (12 atoms, 576 k-points, spin-polarised): 6.8 min on 16 vCPUs (AMD EPYC).", "UppASD, classical Heisenberg Monte Carlo temperature scan with the model's ground state (1 spin and 34 couplings per cell, supercells of some thousands of spins): 33 s on 16 vCPUs (AMD EPYC).", "Together these used 2.0 vCPU-hours."]}}